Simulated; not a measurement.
{"formula": "SrCa2(TeO3)3", "space_group": "P2_1", "property": "infrared spectrum", "method": {"name": "r²SCAN, from the harmonic vibrations at Γ and the Born charges", "program": "dft", "known_error": "In our tests of r²SCAN on 200 measured infrared and Raman lines of 41 crystals, half of the frequencies were within 1.6% and nine in ten within 7%, soft ones worst, but no intensity was compared with a measurement."}, "notes": ["By symmetry, the optical modes are 44A + 43B, seen in both Raman and infrared spectra.", "Only a few kinds of bond are examined in naming a mode's motion, so it may also stretch others.", "The lines are at their harmonic, transverse frequencies. Stability away from Γ wasn't calculated. Intensities are areas, averaged over directions and for a mole of the formula as it's written. A relative one has the largest as 100. Brackets give the direction of the field that is absorbed. Only the main shares of the kinetic energy are given.", "The values leave out spin–orbit coupling.", "The remaining notes are on the crystal's structure and ground state.", "The gap in r²SCAN is typically 20 to 30% too narrow, by our tests."], "structure": {"cell": {"a": 8.726, "b": 5.718, "c": 11.349, "beta": 109.95}, "sites": [["Sr", "2a", 0.0057, 0, 0.1392], ["Ca", "2a", 0.0205, 0.9427, 0.6155], ["Ca", "2a", 0.302, 0.9937, 0.9482], ["Te", "2a", 0.2585, 0.4967, 0.1712], ["Te", "2a", 0.3072, 0.9174, 0.4798], ["Te", "2a", 0.3325, 0.4389, 0.7534], ["O", "2a", 0.0773, 0.4323, 0.2172], ["O", "2a", 0.1598, 0.1483, 0.4845], ["O", "2a", 0.1629, 0.2394, 0.7538], ["O", "2a", 0.1714, 0.7312, 0.0522], ["O", "2a", 0.1819, 0.6822, 0.5158], ["O", "2a", 0.2038, 0.2553, 0.0514], ["O", "2a", 0.2358, 0.7094, 0.7911], ["O", "2a", 0.2655, 0.8826, 0.3095], ["O", "2a", 0.4633, 0.3389, 0.9137]], "relaxed_in": "r²SCAN", "starting_structure": "a calculated one from the Materials Project"}, "values": {"infrared_active_lines": 87, "strongest_line_cm-1": 686, "its_intensity_km_per_mol": 1366, "total_intensity_km_per_mol": 7663, "highest_polar_longitudinal_frequency_cm-1": 802, "lines": [{"frequency_cm-1": 44, "symmetry": "B (⊥ b)", "relative_intensity": 0, "raman_active": true, "kinetic_energy": "Te 55%, O 25%", "motion": "shifts TeO₃ groups"}, {"frequency_cm-1": 55, "symmetry": "B (⊥ b)", "relative_intensity": 0, "raman_active": true, "kinetic_energy": "Te 63%, O 32%", "motion": "shifts TeO₃ groups"}, {"frequency_cm-1": 57, "symmetry": "A (∥ b)", "relative_intensity": 0, "raman_active": true, "kinetic_energy": "Te 56%, O 35%", "motion": "shifts TeO₃ groups"}, {"frequency_cm-1": 62, "symmetry": "A (∥ b)", "relative_intensity": 2, "raman_active": true, "kinetic_energy": "Te 63%, O 20%", "motion": "shifts TeO₃ groups"}, {"frequency_cm-1": 65, "symmetry": "A (∥ b)", "relative_intensity": 0, "raman_active": true, "kinetic_energy": "O 47%, Te 40%"}, {"frequency_cm-1": 72, "symmetry": "B (⊥ b)", "relative_intensity": 0, "raman_active": true, "kinetic_energy": "Te 58%, O 25%", "motion": "shifts TeO₃ groups"}, {"frequency_cm-1": 74, "symmetry": "A (∥ b)", "relative_intensity": 0, "raman_active": true, "kinetic_energy": "Te 55%, O 38%", "motion": "shifts TeO₃ groups"}, {"frequency_cm-1": 79, "symmetry": "B (⊥ b)", "relative_intensity": 2, "raman_active": true, "kinetic_energy": "Te 51%, Sr 22%, O 21%", "motion": "shifts TeO₃ groups"}, {"frequency_cm-1": 81, "symmetry": "A (∥ b)", "relative_intensity": 0, "raman_active": true, "kinetic_energy": "Te 64%, O 24%", "motion": "shifts TeO₃ groups"}, {"frequency_cm-1": 84, "symmetry": "B (⊥ b)", "relative_intensity": 0, "raman_active": true, "kinetic_energy": "Te 67%, O 20%", "motion": "shifts TeO₃ groups"}, {"frequency_cm-1": 86, "symmetry": "A (∥ b)", "relative_intensity": 0, "raman_active": true, "kinetic_energy": "Te 57%, Sr 21%, O 20%", "motion": "shifts TeO₃ groups"}, {"frequency_cm-1": 96, "symmetry": "B (⊥ b)", "relative_intensity": 0, "raman_active": true, "kinetic_energy": "Te 56%, O 35%", "motion": "shifts TeO₃ groups"}, {"frequency_cm-1": 100, "symmetry": "A (∥ b)", "relative_intensity": 0, "raman_active": true, "kinetic_energy": "Te 52%, O 42%", "motion": "shifts TeO₃ groups"}, {"frequency_cm-1": 105, "symmetry": "B (⊥ b)", "relative_intensity": 4, "raman_active": true, "kinetic_energy": "Te 46%, O 38%"}, {"frequency_cm-1": 111, "symmetry": "A (∥ b)", "relative_intensity": 0, "raman_active": true, "kinetic_energy": "Te 60%, O 29%", "motion": "shifts TeO₃ groups"}, {"frequency_cm-1": 116, "symmetry": "B (⊥ b)", "relative_intensity": 0, "raman_active": true, "kinetic_energy": "Te 34%, Sr 31%, O 27%"}, {"frequency_cm-1": 118, "symmetry": "A (∥ b)", "relative_intensity": 4, "raman_active": true, "kinetic_energy": "Te 53%, O 39%", "motion": "shifts TeO₃ groups"}, {"frequency_cm-1": 122, "symmetry": "B (⊥ b)", "relative_intensity": 0, "raman_active": true, "kinetic_energy": "Te 51%, O 32%", "motion": "shifts TeO₃ groups"}, {"frequency_cm-1": 125, "symmetry": "A (∥ b)", "relative_intensity": 4, "raman_active": true, "kinetic_energy": "O 37%, Te 26%, Sr 25%"}, {"frequency_cm-1": 130, "symmetry": "B (⊥ b)", "relative_intensity": 1, "raman_active": true, "kinetic_energy": "O 66%, Te 17%", "motion": "turns TeO₃ groups"}, {"frequency_cm-1": 131, "symmetry": "A (∥ b)", "relative_intensity": 0, "raman_active": true, "kinetic_energy": "Sr 58%, O 23%"}, {"frequency_cm-1": 136, "symmetry": "B (⊥ b)", "relative_intensity": 0, "raman_active": true, "kinetic_energy": "O 53%, Sr 27%, Te 18%"}, {"frequency_cm-1": 139, "symmetry": "A (∥ b)", "relative_intensity": 0, "raman_active": true, "kinetic_energy": "Sr 34%, O 29%, Te 25%"}, {"frequency_cm-1": 141, "symmetry": "A (∥ b)", "relative_intensity": 0, "raman_active": true, "kinetic_energy": "O 35%, Te 29%, Sr 25%"}, {"frequency_cm-1": 145, "symmetry": "B (⊥ b)", "relative_intensity": 2, "raman_active": true, "kinetic_energy": "Sr 46%, O 31%"}, {"frequency_cm-1": 151, "symmetry": "B (⊥ b)", "relative_intensity": 0, "raman_active": true, "kinetic_energy": "O 51%, Ca 25%"}, {"frequency_cm-1": 154, "symmetry": "A (∥ b)", "relative_intensity": 4, "raman_active": true, "kinetic_energy": "O 61%", "motion": "turns TeO₃ groups"}, {"frequency_cm-1": 167, "symmetry": "B (⊥ b)", "relative_intensity": 2, "raman_active": true, "kinetic_energy": "O 69%", "motion": "turns TeO₃ groups"}, {"frequency_cm-1": 177, "symmetry": "A (∥ b)", "relative_intensity": 0, "raman_active": true, "kinetic_energy": "O 66%, Te 21%", "motion": "turns TeO₃ groups"}, {"frequency_cm-1": 178, "symmetry": "B (⊥ b)", "relative_intensity": 0, "raman_active": true, "kinetic_energy": "O 47%, Ca 25%, Sr 17%"}, {"frequency_cm-1": 183, "symmetry": "A (∥ b)", "relative_intensity": 2, "raman_active": true, "kinetic_energy": "O 68%", "motion": "turns TeO₃ groups"}, {"frequency_cm-1": 188, "symmetry": "A (∥ b)", "relative_intensity": 2, "raman_active": true, "kinetic_energy": "Ca 58%, O 34%"}, {"frequency_cm-1": 188, "symmetry": "A (∥ b)", "relative_intensity": 0, "raman_active": true, "kinetic_energy": "O 54%, Ca 30%"}, {"frequency_cm-1": 190, "symmetry": "B (⊥ b)", "relative_intensity": 4, "raman_active": true, "kinetic_energy": "O 40%, Sr 26%, Ca 20%"}, {"frequency_cm-1": 203, "symmetry": "A (∥ b)", "relative_intensity": 0, "raman_active": true, "kinetic_energy": "O 53%, Ca 36%"}, {"frequency_cm-1": 205, "symmetry": "B (⊥ b)", "relative_intensity": 4, "raman_active": true, "kinetic_energy": "O 58%, Ca 29%"}, {"frequency_cm-1": 206, "symmetry": "A (∥ b)", "relative_intensity": 9, "raman_active": true, "kinetic_energy": "Ca 55%, O 34%"}, {"frequency_cm-1": 213, "symmetry": "B (⊥ b)", "relative_intensity": 7, "raman_active": true, "kinetic_energy": "O 67%, Ca 26%", "motion": "turns TeO₃ groups"}, {"frequency_cm-1": 215, "symmetry": "B (⊥ b)", "relative_intensity": 4, "raman_active": true, "kinetic_energy": "Ca 46%, O 40%"}, {"frequency_cm-1": 217, "symmetry": "A (∥ b)", "relative_intensity": 3, "raman_active": true, "kinetic_energy": "Ca 49%, O 36%"}, {"frequency_cm-1": 218, "symmetry": "A (∥ b)", "relative_intensity": 0, "raman_active": true, "kinetic_energy": "O 54%, Ca 33%"}, {"frequency_cm-1": 230, "symmetry": "B (⊥ b)", "relative_intensity": 1, "raman_active": true, "kinetic_energy": "O 61%, Ca 26%", "motion": "turns TeO₃ groups"}, {"frequency_cm-1": 230, "symmetry": "A (∥ b)", "relative_intensity": 0, "raman_active": true, "kinetic_energy": "O 51%, Ca 35%"}, {"frequency_cm-1": 232, "symmetry": "A (∥ b)", "relative_intensity": 0, "raman_active": true, "kinetic_energy": "Ca 56%, O 33%"}, {"frequency_cm-1": 247, "symmetry": "B (⊥ b)", "relative_intensity": 4, "raman_active": true, "kinetic_energy": "O 63%, Ca 32%", "motion": "turns TeO₃ groups"}, {"frequency_cm-1": 255, "symmetry": "B (⊥ b)", "relative_intensity": 7, "raman_active": true, "kinetic_energy": "Ca 58%, O 25%"}, {"frequency_cm-1": 259, "symmetry": "B (⊥ b)", "relative_intensity": 8, "raman_active": true, "kinetic_energy": "O 56%, Ca 36%"}, {"frequency_cm-1": 273, "symmetry": "A (∥ b)", "relative_intensity": 7, "raman_active": true, "kinetic_energy": "O 53%, Ca 44%"}, {"frequency_cm-1": 275, "symmetry": "B (⊥ b)", "relative_intensity": 6, "raman_active": true, "kinetic_energy": "Ca 69%, O 25%"}, {"frequency_cm-1": 281, "symmetry": "B (⊥ b)", "relative_intensity": 13, "raman_active": true, "kinetic_energy": "Ca 54%, O 40%"}, {"frequency_cm-1": 283, "symmetry": "A (∥ b)", "relative_intensity": 6, "raman_active": true, "kinetic_energy": "Ca 52%, O 41%"}, {"frequency_cm-1": 299, "symmetry": "A (∥ b)", "relative_intensity": 16, "raman_active": true, "kinetic_energy": "O 90%", "motion": "bends TeO₃ groups"}, {"frequency_cm-1": 302, "symmetry": "B (⊥ b)", "relative_intensity": 7, "raman_active": true, "kinetic_energy": "O 89%", "motion": "bends TeO₃ groups"}, {"frequency_cm-1": 325, "symmetry": "B (⊥ b)", "relative_intensity": 21, "raman_active": true, "kinetic_energy": "O 90%", "motion": "bends TeO₃ groups"}, {"frequency_cm-1": 328, "symmetry": "A (∥ b)", "relative_intensity": 2, "raman_active": true, "kinetic_energy": "O 93%", "motion": "bends TeO₃ groups"}, {"frequency_cm-1": 343, "symmetry": "A (∥ b)", "relative_intensity": 0, "raman_active": true, "kinetic_energy": "O 88%", "motion": "bends TeO₃ groups"}, {"frequency_cm-1": 351, "symmetry": "A (∥ b)", "relative_intensity": 2, "raman_active": true, "kinetic_energy": "O 94%", "motion": "bends TeO₃ groups"}, {"frequency_cm-1": 352, "symmetry": "B (⊥ b)", "relative_intensity": 2, "raman_active": true, "kinetic_energy": "O 89%", "motion": "bends TeO₃ groups"}, {"frequency_cm-1": 355, "symmetry": "B (⊥ b)", "relative_intensity": 21, "raman_active": true, "kinetic_energy": "O 89%", "motion": "bends TeO₃ groups"}, {"frequency_cm-1": 367, "symmetry": "B (⊥ b)", "relative_intensity": 15, "raman_active": true, "kinetic_energy": "O 88%", "motion": "bends TeO₃ groups"}, {"frequency_cm-1": 368, "symmetry": "A (∥ b)", "relative_intensity": 3, "raman_active": true, "kinetic_energy": "O 92%", "motion": "bends TeO₃ groups"}, {"frequency_cm-1": 379, "symmetry": "A (∥ b)", "relative_intensity": 3, "raman_active": true, "kinetic_energy": "O 89%", "motion": "bends TeO₃ groups"}, {"frequency_cm-1": 382, "symmetry": "B (⊥ b)", "relative_intensity": 7, "raman_active": true, "kinetic_energy": "O 86%", "motion": "bends TeO₃ groups"}, {"frequency_cm-1": 384, "symmetry": "A (∥ b)", "relative_intensity": 0, "raman_active": true, "kinetic_energy": "O 93%", "motion": "bends TeO₃ groups"}, {"frequency_cm-1": 397, "symmetry": "B (⊥ b)", "relative_intensity": 8, "raman_active": true, "kinetic_energy": "O 82%", "motion": "bends TeO₃ groups"}, {"frequency_cm-1": 413, "symmetry": "B (⊥ b)", "relative_intensity": 12, "raman_active": true, "kinetic_energy": "O 93%", "motion": "bends TeO₃ groups"}, {"frequency_cm-1": 417, "symmetry": "A (∥ b)", "relative_intensity": 0, "raman_active": true, "kinetic_energy": "O 85%", "motion": "bends TeO₃ groups"}, {"frequency_cm-1": 435, "symmetry": "B (⊥ b)", "relative_intensity": 3, "raman_active": true, "kinetic_energy": "O 88%", "motion": "bends TeO₃ groups"}, {"frequency_cm-1": 440, "symmetry": "A (∥ b)", "relative_intensity": 2, "raman_active": true, "kinetic_energy": "O 84%", "motion": "bends TeO₃ groups"}, {"frequency_cm-1": 677, "symmetry": "A (∥ b)", "relative_intensity": 11, "raman_active": true, "kinetic_energy": "O 90%", "motion": "stretches Te–O antisymmetrically"}, {"frequency_cm-1": 683, "symmetry": "B (⊥ b)", "relative_intensity": 2, "raman_active": true, "kinetic_energy": "O 90%", "motion": "stretches Te–O antisymmetrically"}, {"frequency_cm-1": 686, "symmetry": "A (∥ b)", "relative_intensity": 100, "raman_active": true, "kinetic_energy": "O 90%", "motion": "stretches Te–O antisymmetrically"}, {"frequency_cm-1": 687, "symmetry": "B (⊥ b)", "relative_intensity": 43, "raman_active": true, "kinetic_energy": "O 90%", "motion": "stretches Te–O antisymmetrically"}, {"frequency_cm-1": 688, "symmetry": "B (⊥ b)", "relative_intensity": 10, "raman_active": true, "kinetic_energy": "O 90%", "motion": "stretches Te–O antisymmetrically"}, {"frequency_cm-1": 691, "symmetry": "A (∥ b)", "relative_intensity": 7, "raman_active": true, "kinetic_energy": "O 89%", "motion": "stretches Te–O antisymmetrically"}, {"frequency_cm-1": 698, "symmetry": "A (∥ b)", "relative_intensity": 16, "raman_active": true, "kinetic_energy": "O 89%", "motion": "stretches Te–O antisymmetrically"}, {"frequency_cm-1": 711, "symmetry": "B (⊥ b)", "relative_intensity": 32, "raman_active": true, "kinetic_energy": "O 89%", "motion": "stretches Te–O antisymmetrically"}, {"frequency_cm-1": 728, "symmetry": "A (∥ b)", "relative_intensity": 2, "raman_active": true, "kinetic_energy": "O 89%", "motion": "stretches Te–O antisymmetrically"}, {"frequency_cm-1": 730, "symmetry": "B (⊥ b)", "relative_intensity": 50, "raman_active": true, "kinetic_energy": "O 89%", "motion": "stretches Te–O antisymmetrically"}, {"frequency_cm-1": 746, "symmetry": "B (⊥ b)", "relative_intensity": 12, "raman_active": true, "kinetic_energy": "O 90%", "motion": "stretches Te–O antisymmetrically"}, {"frequency_cm-1": 749, "symmetry": "A (∥ b)", "relative_intensity": 1, "raman_active": true, "kinetic_energy": "O 91%", "motion": "stretches Te–O"}, {"frequency_cm-1": 765, "symmetry": "B (⊥ b)", "relative_intensity": 9, "raman_active": true, "kinetic_energy": "O 93%", "motion": "stretches Te–O"}, {"frequency_cm-1": 769, "symmetry": "A (∥ b)", "relative_intensity": 0, "raman_active": true, "kinetic_energy": "O 91%", "motion": "stretches Te–O"}, {"frequency_cm-1": 783, "symmetry": "B (⊥ b)", "relative_intensity": 15, "raman_active": true, "kinetic_energy": "O 93%", "motion": "stretches Te–O"}, {"frequency_cm-1": 786, "symmetry": "A (∥ b)", "relative_intensity": 1, "raman_active": true, "kinetic_energy": "O 93%", "motion": "stretches Te–O symmetrically"}, {"frequency_cm-1": 792, "symmetry": "B (⊥ b)", "relative_intensity": 0, "raman_active": true, "kinetic_energy": "O 92%", "motion": "stretches Te–O symmetrically"}, {"frequency_cm-1": 802, "symmetry": "A (∥ b)", "relative_intensity": 0, "raman_active": true, "kinetic_energy": "O 92%", "motion": "stretches Te–O"}]}, "ground_state": {"method": "r²SCAN", "program": "dft", "energy_above_hull_meV_per_atom": 6, "magnetic_order": "none"}, "notes_on_the_results": {"notes": ["The Born charges, as means over directions and each element's atoms, are 2.41 for Sr, 2.60 for Ca, 2.72 for Te and −1.75 for O. A line's dipole needn't follow from the mean Born charges, since their principal values run from 1.68 to 3.95 for Te and from −2.98 to −1.05 for O."]}, "run_times": {"this_property": ["r²SCAN DFPT Γ-point phonons, permittivity and Born charges with their ground state (30 atoms, 24 k-points, further k-points of its own for the field's response): 2.4 min on 16 vCPUs (Intel Xeon)."]}}